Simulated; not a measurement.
{"step": "IrF6* + Si* → IrF5* + SiF*", "face": "IrSi(011)", "about": "Part of a network of reactions for the thermal atomic layer deposition of IrSi on itself. The slab was cut from the crystal at rev-vdW-DF2's lattice (a = 5.556, b = 3.295, c = 6.265 Å), and is 7.4 Å thick, with its lowest 50% of atoms held and Si outermost. In rev-vdW-DF2 it had the lowest surface energy, by only 1 to 3%, of 38 endings of 9 low-index faces that aren't polar, each in its smallest cell, at chemical potentials midway between those of the film's equilibria with its two neighbouring solids. In rev-vdW-DF2's tests of this slab with Cl, CO and an adatom, a finer k-mesh than the energies' moved an energy of adsorption by up to 0.03 eV (1.6%), and more held layers by 0.07 eV (4.1%), where the percentages are of those energies' mean size.", "method": "Plane-wave PAW DFT in our DFT code. rev-vdW-DF2 made the structures and vibrations, from starts that learned potentials proposed, and r²SCAN+rVV10, optB88-vdW and RPBE are single points on those structures. optB88-vdW is close kin to rev-vdW-DF2, so their agreement shows little, and RPBE has no dispersion, so it binds large fragments too weakly. A star marks what is adsorbed. Each fragment is alone in its cell on a clean face, where a film that grows is crowded and rough. Energies are electronic, with no zero-point energy unless they say so. The slab is Ir48Si48, with its lowest 48 atoms held, in a cell of 1.57 nm² by 25 Å, with a dipole correction. Its k-mesh is 2×2 shifted for structures and 2×2 shifted for energies, which are extrapolated from a Gaussian smearing of 0.2 eV. Each energy had a search for lower electronic states. rev-vdW-DF2's also tested for a magnet, and the other methods have spin only where it found one. Wavenumbers are with the slab held still, so by the reduced mass the stretch of a bond to one of its atoms is too low, by up to about half where that atom is much the lighter. Reactants and products are each at their lowest found, and apart, from runs that aren't among those timed here. For a metal complex that any cycle doses, a whole silane, H2, O2, O3 and N2O, that is only among the forms in which it lands from the gas. Atoms count as bonded within 1.22 times the sum of their covalent radii plus 0.1 Å, and hollows of different stacking aren't told apart.", "search": "The learned potential PET-MAD began 36 scans and 80 guesses with the bonds half made, and refined the lowest, which it also tried at 24 other places. Another learned potential climbed from 32 copies of the lowest tops. DFT tried 2 of the lowest paths, and a lower one may exist. Moves between sites and conformers are taken to be faster than the step. One calculator jumped between all these structures, which is the likely cause of any warning on its trajectory's energy.", "known_errors": ["Against 15 barriers of small molecules on Ru, Rh, Ir and NiAl, derived from measurements (three are those of functionals that match molecular beams, one of them RPBE), the mean absolute error was 0.41 eV (46% of the mean size) in rev-vdW-DF2, 0.50 (55%) in r²SCAN+rVV10, 0.35 (39%) in optB88-vdW and 0.16 (18%) in RPBE. On average rev-vdW-DF2 put the 7 from the gas 0.56 eV (77%) too low, the 5 splittings on the surface 0.29 eV (31%) too low and the 3 recombinations 0.28 eV (22%) too high. In rev-vdW-DF2, 29 differences between them of over 0.2 eV (0.87 on average) were 58% off, and 86% had the right sign. So rev-vdW-DF2 missed our pass mark (0.2 eV and 25%, with differences under 50% off and 85% right in sign). RPBE met it. Trends between faces are barely tested. No measured case had a halogen, a precursor or a large ligand, or was on Mo or a silicide.", "In all 26 whole reactions that were checked against tabulated enthalpies (of metal halides, carbonyls and RuO₄), all four methods put the way from the gaseous precursor to the film too far uphill, by a mean 1.6 to 1.9 eV a molecule (47% to 57% of the mean size). Their spread doesn't show this error, and how it's shared among the steps is unknown.", "A random 162 steps were searched again on PET-MAD alone, about three times as hard and from another seed. In rev-vdW-DF2 its top was over 0.1 eV lower (about 14% of a typical barrier) in 24, and that much higher in 11. Only 10 of the lower ones were converged saddles that lead to the products, and those were at most 0.5 eV lower.", "As a test of the program alone, VASP made r²SCAN+rVV10 single points on the same structures for 1099 steps of smaller fragments without spin. Its barriers differed from our DFT code's by a mean 0.004 eV (0.6% of their mean size), and by at most 0.03."], "outcome": "On the lowest proposed path DFT couldn't converge this step's saddle, so the barrier is only an estimate, which may be too high or too low. The top is no stationary point: DFT relaxed it with its reacting coordinates held where PET-MAD's path was highest, and with springs on any other bond within the adsorbate that was about to part. ", "reaction_energy_eV": {"rev-vdW-DF2": -2.47, "r²SCAN+rVV10": -2.68, "optB88-vdW": -2.41, "RPBE": -2.14, "range": "0.54 eV, 22% of their mean size (0.27 eV without RPBE)", "signs": "agree"}, "in_rev-vdW-DF2": {"apart": {"IrF6*": "F to 1 Si (×2)", "Si*": "Si to 3 Ir and 2 Si", "IrF5*": "Ir to 1 Ir and 2 Si; F to 1 Si (×2)", "SiF*": "Si to 3 Ir and 2 Si"}, "at_the_top": {"bonds_to_the_slab_Å": {"F5–Si(s)": [1.72], "F7–Si(s)": [1.69], "Si8–Ir(s)": [2.44, 2.57, 2.67, 2.97], "Si8–Si(s)": [2.57, 2.61]}, "own_bonds_Å": {"Ir1–F2": 1.89, "Ir1–F3": 1.9, "Ir1–F4": 1.97, "Ir1–F5": 2.16, "Ir1–F6": 1.88, "Ir1–F7": 2.19}, "bader_charge_e": -1.08, "bader_charges_e": {"Ir1": 1.94, "F2": -0.51, "F3": -0.53, "F4": -0.63, "F5": -0.81, "F6": -0.5, "F7": -0.81, "Si8": 0.77}, "work_function_eV": {"clean": 4.95, "with_it": 6.42}, "d_band_centre_of_the_bonded_atoms_when_clean_eV": -2.11, "moment_of_the_cell_μB": 0.88, "largest_move_of_a_slab_atom_Å": 0.32, "wavenumbers_cm-1": "89i 25 53 69 80 95 121 166 168 173 193 199 207 211 228 284 294 319 468 479 503 600 614 634", "structure_Å": "Ir1 0.00 0.00 3.13; F2 -0.20 -1.45 4.33; F3 -1.52 0.95 3.75; F4 1.46 -1.03 2.30; F5 -1.29 -1.25 1.94; F6 1.19 1.00 4.20; F7 0.27 1.75 1.83; Si8 1.07 -2.89 0.88; Si(s) -1.04 -1.48 0.26; Si(s) 0.34 1.76 0.14; Si(s) 0.81 -2.75 -1.67; Ir(s) 1.49 -4.93 -0.62; Ir(s) 0.93 -0.44 -0.80; Ir(s) 3.02 -2.39 -0.49; Ir(s) -1.04 -3.81 -0.47"}}, "notes": ["IrF6* is taken as it lands from the gas, with no full bond from its Ir to the slab. A form with one may be much lower, and may be the one in which it lands on another face.", "Past the top further bonds part, to give Ir(SiF)F* + 4 F*, so the path doesn't end at the equation's products, and any backward rate follows only from detailed balance."], "run_times": ["a search for a fragment's poses with the learned potential PET-MAD (103 atoms): 620 s on 16 vCPUs (AMD EPYC).", "a search for a step's saddles with the learned potential PET-MAD (104 atoms): 3,584 s on 16 vCPUs (AMD EPYC).", "rev-vdW-DF2 search for a saddle and its ends in our DFT code, with the learned potential PET-MAD choosing the steps, 2 runs (104 atoms): 2,242 to 15,616 s each on 16 vCPUs (AMD EPYC, Intel Xeon).", "rev-vdW-DF2 relaxation of a slab in our DFT code (96 atoms): 55 s on 16 vCPUs (AMD EPYC).", "rev-vdW-DF2 single point on a slab in our DFT code, with a search for lower electronic states, 3 runs (96 to 104 atoms): 29 to 436 s each on 16 vCPUs (AMD EPYC, Intel Xeon).", "r²SCAN+rVV10 single point on a slab in our DFT code, with a search for lower electronic states, 2 runs (96 to 104 atoms): 116 to 1,504 s each on 16 vCPUs (AMD EPYC, Intel Xeon).", "optB88-vdW single point on a slab in our DFT code, with a search for lower electronic states, 2 runs (96 to 104 atoms): 31 to 303 s each on 16 vCPUs (AMD EPYC).", "RPBE single point on a slab in our DFT code, with a search for lower electronic states, 2 runs (96 to 104 atoms): 21 to 1,027 s each on 16 vCPUs (AMD EPYC, Intel Xeon).", "searches for saddles and their ends with a learned potential, and not DFT (104 atoms): 28 s on one shared H100.", "rev-vdW-DF2 force constants of an adsorbate by finite differences in our DFT code, 2 runs (104 atoms): 2,543 to 2,713 s each on 16 vCPUs (Intel Xeon)."]}